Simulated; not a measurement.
{"material": "amorphous Ta₀.₉Zr₀.₁O₂.₄₅ on GaP", "family": "amorphous insulators on silicon, germanium and other cubic channels", "design": {"channel": "GaP", "host": "Ta", "guest": "Zr", "share": 0.1, "nitrogen": 0}, "what": "one periodic stack of amorphous Ta₀.₉Zr₀.₁O₂.₄₅ and GaP(001), with two interfaces", "formula": "Ga48Ta30Zr3O93P40", "method": "A stack is periodic, with two abrupt interfaces on GaP(001), and has no native oxide, interlayer, hydrogen or fixed charge. Both of the channel's faces end in Ga. The insulator has just enough extra anions to take the electrons of the faces' cut bonds. The insulator was melted and quenched between the faces by the learned potential PET-MAD, with every mass set to 25 u, under restraints that keep the channel whole, its back bonds free of anions, the anions apart and the film unpolarised. Then r²SCAN relaxed it for up to about eight steps at one k-point, with the channel's inner planes held, and lined up the two sides by the potentials at their atoms. The insulator's edges are medians over 6 cells of the glass alone, which PET-MAD quenched and r²SCAN relaxed. They are from PBE0 with 1/ε∞ of exact exchange, in one snapshot of PET-MAD's zero-point and 300 K vibrations. The channel's edges are HSE06's at r²SCAN's lattice, with the valence edge raised as spin–orbit coupling raises r²SCAN's. The code is our DFT code, but for the channel's lattice and spin–orbit shift and the glass's ε∞, which are VASP's.", "check_against_measurements": {"summary": "This method failed its check, against internal photoemission from one group on 12 channels and photoemission from seven groups on silicon. Between channels, a change in the insulator's conduction edge over the channel's valence edge was 0.68 eV off (root mean square), where 0.5 was allowed and predicting no change gives 0.70. A change of insulator was 0.69 eV off for electrons, against 0.64, and 0.87 for holes, against 0.92. Without silica, both were about twice as far off as predicting no change. Against internal photoemission, the conduction edges of insulators other than silica lay 0.5 eV too low on silicon, on average, and 0.5 eV too high on germanium. Barriers for holes were 0.7 eV too high on average, and Al₂O₃'s and HfO₂'s on silicon 0.9 to 2.3 eV too high. Nine of the alloy channels weren't compared, SiGe among them. The channel's gap, which the barrier for electrons subtracts, is unchecked, as are the density, the permittivity and the bonds.", "properties": {}}, "caveats": ["The potential feels no long-range field, and it sets where the ions near the interface end up, and so the interface's dipole. Melting eight pairs again in r²SCAN moved their mean barriers by up to 0.7 eV, and the standard errors leave that out.", "A stack has a gap if r²SCAN gives it over 0.3 eV at its one k-point. The others are averaged in, and the mean is unsound if they are the majority.", "By our own rule, a cell is partly crystallised if its cations' strongest Bragg peak is over half a perfect crystal's. Glassy ones have 0.15 to 0.4 of it, and some lie between.", "The hybrid's gaps of these glasses can miss those of real films by about 2 eV either way. Silica's is 9.9 eV against a measured 8.9 (Afanas'ev and Stesmans, 2000)."], "this_stack": {"electron_barrier_ev": 0.272, "hole_barrier_ev": 3.116, "r2scan_gap_at_one_k_point_ev": 1.672}, "mean_of_all_stacks": {"electron_barrier_ev": 0.647, "hole_barrier_ev": 2.74, "percent_with_a_gap": 100.0}, "partly_crystallised": false, "strongest_bragg_peak_of_the_cations": 0.304, "mean_atom_of_the_channel_faces": {"bonds_to_insulator_anions": 2.125, "bonds_to_insulator_cations": 0.0, "bonds_along_the_face": 0.0, "share_with_under_four_bonds": 0.0}, "largest_force_left_ev_angstrom": 0.213, "quench_ps": 13.8, "structure_from_learned_potential": {"lattice_angstrom": [[10.9, 0.0, 0.0], [0.0, 10.9, 0.0], [0.0, 0.0, 32.365]], "sites_fractional": [["Ga", 0.9926, 0.9852, 0.4243], ["Ga", 0.2712, 0.281, 0.4144], ["Ga", 0.0079, 0.5142, 0.4136], ["Ga", 0.2968, 0.7754, 0.4305], ["Ga", 0.474, 0.0112, 0.4343], ["Ga", 0.7199, 0.1889, 0.4238], ["Ga", 0.5107, 0.4982, 0.4146], ["Ga", 0.7114, 0.7492, 0.4234], ["P", 0.1256, 0.3815, 0.3749], ["P", 0.3747, 0.1266, 0.3795], ["P", 0.1388, 0.8721, 0.3863], ["P", 0.3735, 0.6264, 0.3804], ["P", 0.6392, 0.3624, 0.3812], ["P", 0.8759, 0.112, 0.379], ["P", 0.6131, 0.8865, 0.3799], ["P", 0.8665, 0.6387, 0.381], ["Ga", 0.9961, 0.2458, 0.3373], ["Ga", 0.2493, 0.0007, 0.3386], ["Ga", 0.0027, 0.7543, 0.3395], ["Ga", 0.2537, 0.5058, 0.3354], ["Ga", 0.5036, 0.2503, 0.3379], ["Ga", 0.7479, 0.9919, 0.337], ["Ga", 0.502, 0.7528, 0.3382], ["Ga", 0.7535, 0.5002, 0.3384], ["P", 0.125, 0.125, 0.2947], ["P", 0.375, 0.375, 0.2947], ["P", 0.125, 0.625, 0.2947], ["P", 0.375, 0.875, 0.2947], ["P", 0.625, 0.125, 0.2947], ["P", 0.875, 0.375, 0.2947], ["P", 0.625, 0.625, 0.2947], ["P", 0.875, 0.875, 0.2947], ["Ga", 0.0, 0.0, 0.2526], ["Ga", 0.25, 0.25, 0.2526], ["Ga", 0.0, 0.5, 0.2526], ["Ga", 0.25, 0.75, 0.2526], ["Ga", 0.5, 0.0, 0.2526], ["Ga", 0.75, 0.25, 0.2526], ["Ga", 0.5, 0.5, 0.2526], ["Ga", 0.75, 0.75, 0.2526], ["P", 0.125, 0.375, 0.2105], ["P", 0.375, 0.125, 0.2105], ["P", 0.125, 0.875, 0.2105], ["P", 0.375, 0.625, 0.2105], ["P", 0.625, 0.375, 0.2105], ["P", 0.875, 0.125, 0.2105], ["P", 0.625, 0.875, 0.2105], ["P", 0.875, 0.625, 0.2105], ["Ga", 0.0, 0.25, 0.1684], ["Ga", 0.25, 0.0, 0.1684], ["Ga", 0.0, 0.75, 0.1684], ["Ga", 0.25, 0.5, 0.1684], ["Ga", 0.5, 0.25, 0.1684], ["Ga", 0.75, 0.0, 0.1684], ["Ga", 0.5, 0.75, 0.1684], ["Ga", 0.75, 0.5, 0.1684], ["P", 0.125, 0.125, 0.1263], ["P", 0.375, 0.375, 0.1263], ["P", 0.125, 0.625, 0.1263], ["P", 0.375, 0.875, 0.1263], ["P", 0.625, 0.125, 0.1263], ["P", 0.875, 0.375, 0.1263], ["P", 0.625, 0.625, 0.1263], ["P", 0.875, 0.875, 0.1263], ["Ga", 0.9976, 0.0039, 0.0825], ["Ga", 0.2446, 0.256, 0.084], ["Ga", 0.0044, 0.499, 0.0837], ["Ga", 0.245, 0.7561, 0.0857], ["Ga", 0.5038, 0.9972, 0.0861], ["Ga", 0.75, 0.2495, 0.0843], ["Ga", 0.4981, 0.5038, 0.0851], ["Ga", 0.7525, 0.7503, 0.0834], ["P", 0.1354, 0.3893, 0.0378], ["P", 0.3703, 0.1186, 0.0489], ["P", 0.1202, 0.8741, 0.0423], ["P", 0.3747, 0.6371, 0.0451], ["P", 0.6184, 0.3739, 0.0449], ["P", 0.882, 0.1394, 0.0377], ["P", 0.6336, 0.8847, 0.0404], ["P", 0.8789, 0.6242, 0.0428], ["Ga", 0.9882, 0.2923, 0.9955], ["Ga", 0.2574, 0.9931, 0.0048], ["Ga", 0.0127, 0.735, 0.999], ["Ga", 0.245, 0.5483, 0.9957], ["Ga", 0.4859, 0.2439, 0.008], ["Ga", 0.7285, 0.0405, 0.9999], ["Ga", 0.4826, 0.7759, 0.0054], ["Ga", 0.7638, 0.4837, 0.0058], ["O", 0.7617, 0.0253, 0.9426], ["Ta", 0.8464, 0.8899, 0.9165], ["O", 0.2119, 0.6882, 0.5673], ["O", 0.1167, 0.1338, 0.758], ["Ta", 0.8022, 0.3622, 0.7269], ["O", 0.0838, 0.3709, 0.6115], ["O", 0.697, 0.3965, 0.4959], ["O", 0.0426, 0.3845, 0.8651], ["O", 0.6033, 0.6162, 0.4446], ["O", 0.0089, 0.5193, 0.5351], ["O", 0.1501, 0.4224, 0.7939], ["O", 0.5139, 0.411, 0.7682], ["O", 0.635, 0.6153, 0.5449], ["Ta", 0.4595, 0.6882, 0.8239], ["Ta", 0.1218, 0.3139, 0.7513], ["O", 0.6111, 0.1584, 0.9806], ["Ta", 0.2067, 0.1154, 0.5016], ["O", 0.6275, 0.4376, 0.7009], ["Ta", 0.5323, 0.5188, 0.9367], ["O", 0.184, 0.8388, 0.8215], ["O", 0.729, 0.2055, 0.7369], ["Ta", 0.1486, 0.78, 0.873], ["O", 0.399, 0.3828, 0.4411], ["O", 0.1265, 0.6417, 0.9728], ["O", 0.8319, 0.176, 0.4672], ["O", 0.3508, 0.7383, 0.6833], ["O", 0.0589, 0.2832, 0.9427], ["Ta", 0.4427, 0.8709, 0.9205], ["O", 0.8626, 0.9725, 0.529], ["O", 0.9194, 0.5808, 0.624], ["Ta", 0.2921, 0.6916, 0.6306], ["Ta", 0.601, 0.5594, 0.7516], ["Ta", 0.4322, 0.7977, 0.7333], ["O", 0.7372, 0.7754, 0.9012], ["O", 0.8437, 0.6311, 0.4906], ["O", 0.3307, 0.8452, 0.6054], ["O", 0.2699, 0.2517, 0.5392], ["O", 0.1498, 0.6063, 0.6502], ["O", 0.1046, 0.588, 0.4545], ["Ta", 0.7809, 0.6141, 0.5888], ["Ta", 0.4445, 0.3287, 0.7221], ["Ta", 0.8996, 0.1367, 0.5163], ["O", 0.3343, 0.3317, 0.8316], ["O", 0.3987, 0.4254, 0.6782], ["O", 0.0626, 0.1554, 0.5445], ["Ta", 0.0326, 0.4757, 0.6521], ["O", 0.4418, 0.8354, 0.7925], ["Ta", 0.858, 0.8132, 0.5048], ["O", 0.3085, 0.1497, 0.89], ["O", 0.5284, 0.9404, 0.7228], ["O", 0.2512, 0.3895, 0.903], ["O", 0.7845, 0.2414, 0.9046], ["O", 0.1202, 0.6126, 0.8707], ["O", 0.8258, 0.9844, 0.8599], ["O", 0.6847, 0.796, 0.4833], ["O", 0.111, 0.4039, 0.7014], ["O", 0.3398, 0.0675, 0.4719], ["O", 0.2707, 0.8475, 0.9071], ["O", 0.9139, 0.8308, 0.9654], ["O", 0.1917, 0.0849, 0.9637], ["Ta", 0.3594, 0.3803, 0.5], ["O", 0.2299, 0.9761, 0.539], ["O", 0.4238, 0.6322, 0.7641], ["O", 0.5923, 0.3583, 0.6044], ["O", 0.4377, 0.5428, 0.4993], ["O", 0.5872, 0.7003, 0.7183], ["O", 0.2674, 0.8983, 0.7409], ["Ta", 0.3046, 0.8268, 0.5463], ["O", 0.8907, 0.87, 0.4498], ["Zr", 0.9013, 0.3913, 0.9027], ["Ta", 0.5528, 0.6782, 0.5014], ["O", 0.0057, 0.8565, 0.8885], ["O", 0.495, 0.3096, 0.5275], ["O", 0.3343, 0.589, 0.8437], ["O", 0.621, 0.6267, 0.8086], ["O", 0.9432, 0.3193, 0.7556], ["O", 0.8585, 0.5735, 0.9096], ["Ta", 0.7556, 0.6101, 0.8645], ["Zr", 0.5454, 0.4858, 0.6429], ["O", 0.4103, 0.5847, 0.6144], ["O", 0.5303, 0.0152, 0.9183], ["O", 0.7923, 0.4519, 0.8504], ["O", 0.4832, 0.8007, 0.8687], ["O", 0.056, 0.0664, 0.4725], ["O", 0.7862, 0.4505, 0.5652], ["Ta", 0.3957, 0.1809, 0.839], ["O", 0.0262, 0.7698, 0.516], ["O", 0.866, 0.3918, 0.9724], ["O", 0.4388, 0.8478, 0.4469], ["O", 0.5151, 0.1798, 0.7068], ["O", 0.667, 0.6209, 0.6311], ["O", 0.5988, 0.1095, 0.4498], ["O", 0.26, 0.7458, 0.4906], ["O", 0.7498, 0.1873, 0.5498], ["Ta", 0.858, 0.4629, 0.4978], ["O", 0.3755, 0.5268, 0.9581], ["O", 0.9966, 0.9368, 0.788], ["O", 0.9359, 0.3168, 0.5236], ["O", 0.3556, 0.2766, 0.9719], ["O", 0.6462, 0.5627, 0.9753], ["O", 0.82, 0.7607, 0.5642], ["O", 0.2147, 0.281, 0.4694], ["Ta", 0.1753, 0.9804, 0.7797], ["O", 0.57, 0.3489, 0.9329], ["Zr", 0.102, 0.3453, 0.5505], ["Ta", 0.8447, 0.903, 0.8111], ["Ta", 0.1988, 0.4555, 0.8529], ["O", 0.7696, 0.5062, 0.7584], ["O", 0.833, 0.7361, 0.8259], ["Ta", 0.1267, 0.6313, 0.5092], ["O", 0.725, 0.9699, 0.7758], ["O", 0.2968, 0.2796, 0.7433], ["O", 0.2289, 0.475, 0.5257], ["O", 0.2858, 0.0624, 0.8139], ["O", 0.5112, 0.1341, 0.791], ["O", 0.4688, 0.8035, 0.5327], ["O", 0.5477, 0.1985, 0.8685], ["Ta", 0.6332, 0.1811, 0.919], ["Ta", 0.6041, 0.0806, 0.748], ["O", 0.9116, 0.4163, 0.4467], ["Ta", 0.2334, 0.2319, 0.9355], ["Ta", 0.6568, 0.3281, 0.5496], ["O", 0.38, 0.8975, 0.9805], ["O", 0.8821, 0.4007, 0.6778], ["O", 0.5138, 0.7367, 0.9493], ["O", 0.5853, 0.5783, 0.8841]]}, "structure_after_r2scan": {"lattice_angstrom": [[10.9, 0.0, 0.0], [0.0, 10.9, 0.0], [0.0, 0.0, 32.365]], "sites_fractional": [["Ga", 0.9869, 0.9852, 0.4234], ["Ga", 0.276, 0.2787, 0.4114], ["Ga", 0.0112, 0.5157, 0.4117], ["Ga", 0.2934, 0.7727, 0.4308], ["Ga", 0.4759, 0.001, 0.433], ["Ga", 0.7138, 0.1907, 0.4225], ["Ga", 0.5118, 0.501, 0.4134], ["Ga", 0.7286, 0.7541, 0.4224], ["P", 0.1269, 0.3794, 0.3738], ["P", 0.3775, 0.1219, 0.3784], ["P", 0.1388, 0.8743, 0.3865], ["P", 0.3718, 0.6281, 0.3798], ["P", 0.6383, 0.3631, 0.3803], ["P", 0.8727, 0.1135, 0.3782], ["P", 0.6151, 0.8845, 0.38], ["P", 0.8696, 0.6386, 0.3788], ["Ga", 0.9952, 0.2452, 0.3369], ["Ga", 0.2491, 0.0005, 0.338], ["Ga", 0.0053, 0.7559, 0.3388], ["Ga", 0.2538, 0.5058, 0.335], ["Ga", 0.5034, 0.2498, 0.3373], ["Ga", 0.7465, 0.9927, 0.3365], ["Ga", 0.5019, 0.7529, 0.338], ["Ga", 0.7535, 0.4998, 0.3378], ["P", 0.125, 0.125, 0.2947], ["P", 0.375, 0.375, 0.2947], ["P", 0.125, 0.625, 0.2947], ["P", 0.375, 0.875, 0.2947], ["P", 0.625, 0.125, 0.2947], ["P", 0.875, 0.375, 0.2947], ["P", 0.625, 0.625, 0.2947], ["P", 0.875, 0.875, 0.2947], ["Ga", 0.0, 0.0, 0.2526], ["Ga", 0.25, 0.25, 0.2526], ["Ga", 0.0, 0.5, 0.2526], ["Ga", 0.25, 0.75, 0.2526], ["Ga", 0.5, 0.0, 0.2526], ["Ga", 0.75, 0.25, 0.2526], ["Ga", 0.5, 0.5, 0.2526], ["Ga", 0.75, 0.75, 0.2526], ["P", 0.125, 0.375, 0.2105], ["P", 0.375, 0.125, 0.2105], ["P", 0.125, 0.875, 0.2105], ["P", 0.375, 0.625, 0.2105], ["P", 0.625, 0.375, 0.2105], ["P", 0.875, 0.125, 0.2105], ["P", 0.625, 0.875, 0.2105], ["P", 0.875, 0.625, 0.2105], ["Ga", 0.0, 0.25, 0.1684], ["Ga", 0.25, 0.0, 0.1684], ["Ga", 0.0, 0.75, 0.1684], ["Ga", 0.25, 0.5, 0.1684], ["Ga", 0.5, 0.25, 0.1684], ["Ga", 0.75, 0.0, 0.1684], ["Ga", 0.5, 0.75, 0.1684], ["Ga", 0.75, 0.5, 0.1684], ["P", 0.125, 0.125, 0.1263], ["P", 0.375, 0.375, 0.1263], ["P", 0.125, 0.625, 0.1263], ["P", 0.375, 0.875, 0.1263], ["P", 0.625, 0.125, 0.1263], ["P", 0.875, 0.375, 0.1263], ["P", 0.625, 0.625, 0.1263], ["P", 0.875, 0.875, 0.1263], ["Ga", 0.9974, 0.0027, 0.0826], ["Ga", 0.2441, 0.2552, 0.0839], ["Ga", 0.003, 0.4986, 0.0837], ["Ga", 0.2456, 0.7545, 0.0855], ["Ga", 0.5032, 0.9963, 0.0858], ["Ga", 0.7497, 0.2484, 0.0844], ["Ga", 0.4979, 0.5028, 0.0849], ["Ga", 0.7516, 0.7497, 0.0833], ["P", 0.1315, 0.3872, 0.0367], ["P", 0.3666, 0.1144, 0.048], ["P", 0.118, 0.8705, 0.0417], ["P", 0.3714, 0.6326, 0.0436], ["P", 0.6151, 0.3692, 0.0442], ["P", 0.8771, 0.1349, 0.0369], ["P", 0.6286, 0.8806, 0.0393], ["P", 0.8747, 0.6196, 0.0421], ["Ga", 0.9818, 0.2872, 0.9955], ["Ga", 0.2552, 0.9873, 0.0034], ["Ga", 0.0087, 0.7308, 0.9991], ["Ga", 0.2374, 0.5461, 0.9943], ["Ga", 0.4806, 0.2403, 0.0068], ["Ga", 0.7211, 0.0365, 0.9991], ["Ga", 0.4782, 0.7713, 0.0034], ["Ga", 0.7591, 0.4782, 0.0048], ["O", 0.751, 0.0171, 0.9419], ["Ta", 0.8323, 0.876, 0.9181], ["O", 0.202, 0.6875, 0.5655], ["O", 0.0927, 0.1308, 0.7627], ["Ta", 0.7689, 0.324, 0.7201], ["O", 0.053, 0.3658, 0.6088], ["O", 0.6959, 0.3937, 0.4911], ["O", 0.0307, 0.3662, 0.8625], ["O", 0.6063, 0.6216, 0.4409], ["O", 0.0037, 0.5237, 0.5321], ["O", 0.1307, 0.4133, 0.7901], ["O", 0.4516, 0.3903, 0.7566], ["O", 0.6241, 0.6187, 0.5365], ["Ta", 0.4397, 0.6814, 0.8205], ["Ta", 0.0928, 0.3103, 0.7474], ["O", 0.5994, 0.1491, 0.9782], ["Ta", 0.2054, 0.1142, 0.4994], ["O", 0.5949, 0.3654, 0.6961], ["Ta", 0.5223, 0.5074, 0.936], ["O", 0.1469, 0.8279, 0.8222], ["O", 0.7012, 0.1605, 0.7323], ["Ta", 0.1319, 0.7647, 0.8741], ["O", 0.3988, 0.3832, 0.4381], ["O", 0.122, 0.6429, 0.9701], ["O", 0.8269, 0.1731, 0.4653], ["O", 0.3064, 0.7307, 0.6834], ["O", 0.0499, 0.2785, 0.9416], ["Ta", 0.4361, 0.8574, 0.9179], ["O", 0.8589, 0.9759, 0.5267], ["O", 0.8802, 0.574, 0.6231], ["Ta", 0.2632, 0.6825, 0.6278], ["Ta", 0.5624, 0.5199, 0.7478], ["Ta", 0.3678, 0.7974, 0.7341], ["O", 0.7269, 0.7582, 0.9024], ["O", 0.8428, 0.636, 0.4849], ["O", 0.3171, 0.838, 0.6065], ["O", 0.2661, 0.2552, 0.536], ["O", 0.1166, 0.599, 0.6442], ["O", 0.1069, 0.5927, 0.4523], ["Ta", 0.7516, 0.6161, 0.5826], ["Ta", 0.4133, 0.2896, 0.7085], ["Ta", 0.8975, 0.1404, 0.5143], ["O", 0.3143, 0.3122, 0.8279], ["O", 0.3827, 0.3697, 0.6604], ["O", 0.0598, 0.1584, 0.5429], ["Ta", 0.996, 0.4701, 0.6487], ["O", 0.3863, 0.8277, 0.7941], ["Ta", 0.8517, 0.8159, 0.504], ["O", 0.3002, 0.1414, 0.8912], ["O", 0.5015, 0.8959, 0.7223], ["O", 0.2417, 0.3797, 0.8997], ["O", 0.7742, 0.2288, 0.9024], ["O", 0.1059, 0.5969, 0.8687], ["O", 0.8022, 0.9655, 0.8604], ["O", 0.6808, 0.8016, 0.4816], ["O", 0.07, 0.415, 0.7009], ["O", 0.3286, 0.0506, 0.4679], ["O", 0.2653, 0.8314, 0.9028], ["O", 0.8995, 0.8221, 0.9673], ["O", 0.1821, 0.0796, 0.9634], ["Ta", 0.3545, 0.3842, 0.4968], ["O", 0.2356, 0.9855, 0.5405], ["O", 0.4074, 0.6363, 0.7572], ["O", 0.6006, 0.3773, 0.6005], ["O", 0.4275, 0.5517, 0.4922], ["O", 0.5569, 0.5989, 0.6979], ["O", 0.2212, 0.8999, 0.7398], ["Ta", 0.3018, 0.8318, 0.5472], ["O", 0.8795, 0.8684, 0.4464], ["Zr", 0.8926, 0.3758, 0.9028], ["Ta", 0.5377, 0.692, 0.4936], ["O", 0.9913, 0.8436, 0.891], ["O", 0.4911, 0.3185, 0.5246], ["O", 0.318, 0.5769, 0.8381], ["O", 0.5913, 0.607, 0.802], ["O", 0.916, 0.2894, 0.7484], ["O", 0.8504, 0.5579, 0.9088], ["Ta", 0.7442, 0.5931, 0.8647], ["Zr", 0.5313, 0.486, 0.6446], ["O", 0.3841, 0.5742, 0.6174], ["O", 0.5238, 0.0022, 0.914], ["O", 0.7824, 0.437, 0.8494], ["O", 0.4807, 0.7843, 0.866], ["O", 0.052, 0.0665, 0.4716], ["O", 0.7852, 0.4566, 0.5573], ["Ta", 0.3794, 0.165, 0.8393], ["O", 0.0206, 0.7754, 0.5131], ["O", 0.8582, 0.3832, 0.971], ["O", 0.4444, 0.8317, 0.4486], ["O", 0.4759, 0.1295, 0.7039], ["O", 0.6325, 0.6301, 0.6216], ["O", 0.5909, 0.1115, 0.4481], ["O", 0.2542, 0.7539, 0.4911], ["O", 0.7529, 0.1948, 0.5483], ["Ta", 0.8542, 0.4673, 0.4933], ["O", 0.3642, 0.5201, 0.9555], ["O", 0.9636, 0.9325, 0.7879], ["O", 0.9435, 0.3205, 0.5152], ["O", 0.3459, 0.2741, 0.9716], ["O", 0.6393, 0.5509, 0.9732], ["O", 0.8092, 0.7623, 0.5615], ["O", 0.2199, 0.2757, 0.4661], ["Ta", 0.1398, 0.9782, 0.7835], ["O", 0.559, 0.3364, 0.9311], ["Zr", 0.0972, 0.3472, 0.5486], ["Ta", 0.816, 0.8853, 0.8117], ["Ta", 0.1826, 0.4408, 0.8504], ["O", 0.7289, 0.4589, 0.7539], ["O", 0.8116, 0.7168, 0.8245], ["Ta", 0.1213, 0.635, 0.5076], ["O", 0.689, 0.9375, 0.7769], ["O", 0.2525, 0.2628, 0.7261], ["O", 0.2235, 0.4772, 0.5225], ["O", 0.2592, 0.048, 0.8173], ["O", 0.4854, 0.1106, 0.7889], ["O", 0.4636, 0.8107, 0.5331], ["O", 0.5357, 0.1893, 0.8658], ["Ta", 0.6221, 0.1693, 0.9169], ["Ta", 0.5743, 0.0482, 0.7463], ["O", 0.9056, 0.4197, 0.4418], ["Ta", 0.2239, 0.2263, 0.9361], ["Ta", 0.6542, 0.3336, 0.5464], ["O", 0.3747, 0.8912, 0.9771], ["O", 0.848, 0.3774, 0.6728], ["O", 0.5064, 0.7251, 0.9472], ["O", 0.5761, 0.5607, 0.8827]]}, "definitions": "The barrier for holes is the channel's valence edge less the insulator's, and that for electrons is the insulator's conduction edge less the channel's. By our own rule, the glass's valence edge passes over one filled level for every 20 anions, which in oxides usually puts it 0.2 to 0.7 eV under the highest, and with nitrogen can put it further. Its conduction edge passes over up to as many empty levels that are spread over fewer than ten atoms.", "run_times": ["r²SCAN and HSE06 on the channel's crystal in our DFT code (8 atoms): 15 s on 16 vCPUs (AMD EPYC).", "melt, quench and vibrations of the glass with PET-MAD, 6 runs (100 atoms): 765 to 1,054 s each on 4 vCPUs (Intel Xeon).", "r²SCAN relaxation of the glass in our DFT code, 6 runs (100 atoms): 142 to 385 s each on 16 vCPUs (AMD EPYC, Intel Xeon).", "levels of the glass in our DFT code, once with HSE06 and twice with dielectric-dependent PBE0, 6 runs (100 atoms): 244 to 753 s each on 16 vCPUs (AMD EPYC, Intel Xeon).", "melt and quench of the insulator on the channel with PET-MAD, 10 runs (214 atoms): 816 to 1,119 s each on 16 vCPUs (AMD EPYC, Intel Xeon).", "r²SCAN relaxation of the stack in our DFT code, 10 runs (214 atoms): 151 to 403 s each on 16 vCPUs (AMD EPYC, Intel Xeon)."]}